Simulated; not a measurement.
{"formula": "Na5CuO2(OH)2", "space_group": "Pnma", "property": "electric field gradients and quadrupole couplings", "method": {"name": "r²SCAN", "program": "dft", "known_error": "In our tests on 74 crystals, 83 quadrupole couplings of various elements lay typically 10% from the measured ones, and within 25% four times in five, though small ones can be far off."}, "notes": ["The gradients are for atoms at rest. Vzz is the tensor's principal value of largest size. A coupling is the size of eQVzz/h, for the isotope's tabulated quadrupole moment Q (Stone, IAEA, INDC(NDS)-0833, 2021). A site's number counts its element's sites in the structure's order.", "Our tests had no ²H. Where water or a CH₃, NH₃ or NH₄ group turns, a measured coupling is an average, and can be far smaller.", "The remaining notes are on the crystal's structure and ground state.", "r²SCAN puts Cu's and Ag's filled d levels too high, so such a compound's gap is typically 0.8 to 1.5 eV too narrow, and can close."], "structure": {"cell": {"a": 5.992, "b": 8.779, "c": 11.879}, "sites": [["Na", "4c", 0.0557, 0.25, 0.0424], ["Na", "4c", 0.4159, 0.25, 0.2295], ["Na", "4c", 0.4243, 0.25, 0.7033], ["Na", "8d", 0.2456, 0.0051, 0.3601], ["Cu", "4c", 0.0023, 0.25, 0.5244], ["O", "4c", 0.195, 0.25, 0.411], ["O", "4c", 0.2701, 0.25, 0.8786], ["O", "8d", 0.133, 0.0473, 0.1728], ["H", "8d", 0.2423, 0.0054, 0.1216]], "relaxed_in": "r²SCAN", "starting_structure": "a measured one from the Crystallography Open Database"}, "values": {"sites": {"Na1": {"Vzz_1e21_V_per_m2": -2.09, "asymmetry": 0.06, "isotope": "23Na", "quadrupole_coupling_size_MHz": 5.25, "highest_NQR_line_MHz": 2.63}, "Na2": {"Vzz_1e21_V_per_m2": -1.1, "asymmetry": 0.13, "isotope": "23Na", "quadrupole_coupling_size_MHz": 2.76, "highest_NQR_line_MHz": 1.38}, "Na3": {"Vzz_1e21_V_per_m2": -2.25, "asymmetry": 0.49, "isotope": "23Na", "quadrupole_coupling_size_MHz": 5.66, "highest_NQR_line_MHz": 2.94}, "Na4": {"Vzz_1e21_V_per_m2": -2.4, "asymmetry": 0.09, "isotope": "23Na", "quadrupole_coupling_size_MHz": 6.04, "highest_NQR_line_MHz": 3.02}, "Cu": {"Vzz_1e21_V_per_m2": -9.45, "asymmetry": 0.06, "Vzz_axis": "towards a neighbouring O", "isotope": "63Cu", "quadrupole_coupling_size_MHz": 50.3, "highest_NQR_line_MHz": 25.1}, "O1": {"Vzz_1e21_V_per_m2": 5.47, "asymmetry": 0.13, "isotope": "17O", "quadrupole_coupling_size_MHz": 3.39, "highest_NQR_line_MHz": 1.01}, "O2": {"Vzz_1e21_V_per_m2": 5.71, "asymmetry": 0.26, "isotope": "17O", "quadrupole_coupling_size_MHz": 3.53, "highest_NQR_line_MHz": 1.05}, "O3": {"Vzz_1e21_V_per_m2": 14.1, "asymmetry": 0.07, "isotope": "17O", "quadrupole_coupling_size_MHz": 8.75, "highest_NQR_line_MHz": 2.62}, "H": {"Vzz_1e21_V_per_m2": 4.51, "asymmetry": 0.01, "isotope": "2H", "quadrupole_coupling_size_MHz": 0.312, "highest_NQR_line_MHz": 0.235}}}, "ground_state": {"method": "r²SCAN", "program": "dft", "energy_above_hull_meV_per_atom": 0, "magnetic_order": "none"}, "notes_on_the_results": {"notes": ["Among the atoms of Cu, Vzz lies along 2 different directions.", "By Löwdin's projections, Cu's d orbitals hold 9.58 electrons, and dxy + dx²−y² − (dxz + dyz)/2 − dz² is +0.39, with z along the axis of Vzz. These counts move charge from anions to cations, so they compare only between sites with like neighbours, and to about 0.03 electron. A positive imbalance makes Vzz more positive, but uneven p orbitals, which aren't counted, often outweigh it."]}, "run_times": {"this_property": ["r²SCAN single point with electric field gradients (48 atoms, 80 k-points): 26 s on 16 vCPUs (AMD EPYC).", "r²SCAN single point (48 atoms, 80 k-points): 36 s on 16 vCPUs (AMD EPYC).", "Together these used 17 vCPU-minutes."]}}